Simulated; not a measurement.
{"formula": "Y8RhCu2", "space_group": "C2/m", "property": "magnetic ground state among collinear orders", "method": {"name": "r²SCAN", "program": "dft", "known_error": "On metals with no moment on V to Ni or in an f shell in our tests, it told rightly whether a magnet has a net moment or is an antiferromagnet in 4 of 7, gave moments to 7 of 18 that have no magnetic order, and made weak magnets' moments several times too large. Its competing phases and elements may have used any of our builds. Put on one zero, their energies agreed within 0.13 meV per atom in nine of ten, but about one magnetic run in fifty ended in another state."}, "notes": ["The moments are spins alone, and a site's is that within a sphere whose radius is about 0.4 of its atom's shortest bond.", "A label such as Y1 counts that element's sites, in the structure's order.", "The polarisation is averaged over about 0.1 eV."], "caution": "Some of these results are doubtful; see the notes after them.", "values": {"magnetic_order": "ferromagnetic", "kind_of_order_is_decided_in_this_method": false, "net_moment_μB_per_formula_unit": 0.67, "magnetisation_T": 0.027, "site_moments_μB": {"Y1": 0.09, "Y4": 0.04, "Rh": 0.03}, "spin_polarisation_at_fermi_level_percent": 7, "list_of_orders": [{"order": "parallel spins", "energy_meV_per_magnetic_atom": 0}, {"order": "no moments", "energy_meV_per_magnetic_atom": 4.2}]}, "structure": {"cell": {"a": 17.381, "b": 5.133, "c": 6.675, "beta": 107.05}, "sites": [["Y", "4i", 0.0896, 0, 0.4392], ["Y", "4i", 0.168, 0, 0.9777], ["Y", "4i", 0.3017, 0, 0.6723], ["Y", "4i", 0.4657, 0, 0.2063], ["Rh", "2a", 0, 0, 0], ["Cu", "4i", 0.3155, 0, 0.275]], "relaxed_in": "r²SCAN", "starting_structure": "a calculated one from the Alexandria database"}, "ground_state": {"method": "r²SCAN", "program": "dft", "energy_above_hull_meV_per_atom": 42}, "notes_on_the_results": {"notes": ["By their coarse meshes of k-points, the list's energies can be several meV off.", "The magnetic order is undecided, since a rougher run with opposed spins, which are slight within the atomic spheres, ended near or below parallel spins and wasn't followed up. The values are for the lowest of the other states. DFT often gives a metal weak moments that the real one lacks, so this one's may not be real.", "No state is clearly lower than this one, of those found from seven collinear starts. The list's distances and energies, per magnetic atom, are from rougher runs with fewer k-points, on the structure relaxed from parallel spins. With the full k-points, and relaxed only where that promised a gain, the best other state lies 5.0 meV per magnetic atom higher. Most of the moment lies outside the spheres of the atoms that count as magnetic, so these energies aren't couplings between those atoms' spins. One rougher run, whose opposed spins are slight within the atomic spheres, ended 0.2 meV per magnetic atom above parallel spins, and isn't counted among the other states. So parallel spins may lead by less or not at all. The atoms that count as magnetic here are 1/4 of the Y."]}}